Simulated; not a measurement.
{"what": "The passage of one Rh atom through graphene with a divacancy whose 4 rim atoms are replaced by N and O in turn.", "series": ["Metals through graphene with a divacancy whose 4 rim atoms are replaced by N and O in turn (the metal changes)", "Rh through openings in graphene (the opening changes)"], "method": "Plane-wave PAW DFT in our DFT code, with a smooth cutoff about 540 eV, Gaussian smearing of 0.05 eV, a dipole correction and a search for lower electronic states at each minimum and top. Structures, and every value that names no other method, are from r²SCAN+rVV10 on a shifted 2×2 k-mesh, at its own lattice constant. The values of HSE06+rVV10, rev-vdW-DF2, RPBE are single points at those structures, and not their own minima or saddles. HSE06's rVV10 has our DFT code's own fitted damping. RPBE has no dispersion. Each value under energies includes the change that r²SCAN+rVV10 gave on a shifted 4×4 k-mesh. The periodic cell is neutral, with one guest, and the sheet free-standing, with no substrate, metal film or field. Energies are static, with no zero-point or thermal terms, and with collinear spin and no spin–orbit coupling.", "search": "The learned potential PET-MAD-S 1.6 proposed the structures: it dropped the atom on up to ten spots of each face (or of one, where they're alike) and put it at 16 random places in the sheet, all within 2.5 Å of the defect's middle. The minima and tops given here were then relaxed in r²SCAN+rVV10, with every atom free and the cell fixed, the tops by a climbing elastic band. The atom was also dropped into the widest channel in r²SCAN+rVV10 itself. The path is the lowest over all those hops, which may be joined through copies by symmetry. Hops that looked far lower than the highest weren't climbed. No path was tried on which the atom stays behind in place of one of the sheet's, so a lower route may exist.", "lab_check": "The barriers are unchecked, as we found no measured one for a metal's passage through a known opening. Against related measurements, mostly on supported sheets or bulk crystals, r²SCAN+rVV10 missed two of our marks. Taking a top under the free atom's energy plus 0.3 eV as passable, it gave 4 of 5 reported outcomes (3 of them inferred with DFT's help), but not the only one that was blocked, Au at bilayer silica. For K on graphene it gave a binding 46% (0.46 eV) stronger, and a height just over 7% lower, than those on graphite, against marks of 25% and 7%. It met our marks on 6 bond lengths in graphene's holes (1.2% off on average; 4 are EXAFS fits of N-doped carbon powders) and on adatoms' sites and magnetism (5 of 6 right, but not Co's site).", "known_errors": "The search can miss a lower path or minimum. A second one, with other random starts and twice the effort, moved 5 of 58 random cases' barriers by over 0.1 eV: one down by 0.4 eV (53%), and four up by 8 to 14%. Another learned potential led DFT to a barrier over 0.1 eV lower in 2 of 27 (by 4 to 5%), and to such a deeper minimum in 1 of 28 (by 7% of its binding). Cells about twice as large moved 10 barriers by 0.05 eV on average (1.5% of their mean, but 45% of the smallest), and their binding energies by up to 7%, though the cases that depend most on the k-mesh weren't among them. In 4 cases VASP, on the same structures, differed by up to 0.02 eV in the barrier (at most 8%) and up to 0.13 eV in the binding energy (29% of that one).", "definitions": "A minimum counts if the guest has pulled none of the sheet's atoms from its place and lies within 3.3 Å of the defect's axis, or else only where no other was found. A landing is the lowest such one that an atom dropped from that side relaxed into, which can lie within the sheet, or at which the proposed paths stopped at over 0.5 Å from the middle on that side, if the way from there has the same top. A barrier is the path's top over that landing, so it leaves out the energy to get away again afterwards. The binding energy is the free atom's and the empty sheet's, less that of the deepest minimum that counts, which needn't lie on the path. A height is over the sheet's middle plane, as that lies about the atom. The solid metal is fcc Rh.", "empty_sheet": {"cell": "C66O2N2", "unstrained_lattice_constant_A": 2.455, "faces_are_alike": true, "widest_straight_channel_radius_to_the_nuclei_A": 1.89, "buckling_A": 0.01, "cell_moment_muB": {"r²SCAN+rVV10": 0.0, "HSE06+rVV10": 0.0, "rev-vdW-DF2": 0.0, "RPBE": 0.0}, "work_function_of_the_upper_face_eV": 4.34, "about": "This is the lowest form that was found from starts near the plain cut. One whose atoms have hopped to other sites could be lower.", "largest_move_as_the_opening_relaxed_A": 0.11}, "free_atom_moment_muB": {"r²SCAN+rVV10": 3.0, "HSE06+rVV10": 3.0, "rev-vdW-DF2": 3.0, "RPBE": 3.0}, "outcome": "A trap lies on the path, out of which the atom has to climb about 1.6 eV in r²SCAN+rVV10, more than the barrier from above. A negative barrier means that those single points put the top's structure under the landing's, so that they show no barrier at that structure. In r²SCAN+rVV10 the opening holds the atom 2.6 eV more tightly than the perfect sheet does, so getting away costs more than passing.", "energies": {"barrier_from_above_eV": {"r²SCAN+rVV10": 0.01, "HSE06+rVV10": 0.07, "rev-vdW-DF2": -0.29, "RPBE": -0.06}, "binding_energy_eV": {"r²SCAN+rVV10": 4.0, "HSE06+rVV10": 3.79, "rev-vdW-DF2": 4.23, "RPBE": 2.68}, "top_over_the_free_atom_eV": {"r²SCAN+rVV10": -2.41, "HSE06+rVV10": -2.14, "rev-vdW-DF2": -2.66, "RPBE": -1.36}, "top_over_the_deepest_minimum_eV": {"r²SCAN+rVV10": 1.59, "HSE06+rVV10": 1.65, "rev-vdW-DF2": 1.56, "RPBE": 1.32}, "deepest_minimum_over_the_solid_metal_eV": {"r²SCAN+rVV10": 1.79}, "top_over_the_solid_metal_eV": {"r²SCAN+rVV10": 3.37}, "deepest_minimum_over_an_adatom_on_the_perfect_sheet_eV": {"r²SCAN+rVV10": -2.61, "HSE06+rVV10": -2.52, "rev-vdW-DF2": -2.46, "RPBE": -1.78}, "top_over_an_adatom_on_the_perfect_sheet_eV": {"r²SCAN+rVV10": -1.02, "HSE06+rVV10": -0.87, "rev-vdW-DF2": -0.89, "RPBE": -0.46}}, "agreement": {"barrier_from_above": "The 4 functionals span 0.36 eV, and differ in sign.", "binding_energy": "The 4 functionals span 1.55 eV (39% of r²SCAN+rVV10's value), and agree on the sign.", "top_over_the_free_atom": "The 4 functionals span 1.30 eV (54% of r²SCAN+rVV10's value), and agree on the sign."}, "landing_from_above": {"height_A": 1.13, "nearest_neighbours_A": {"N": [2.12, 2.12], "O": [2.27, 2.31]}, "guest_hirshfeld_moment_muB": 1.66, "guest_bader_charge_e": 0.66, "largest_move_of_a_sheet_atom_A": 0.23, "cell_moment_muB": {"r²SCAN+rVV10": 2.0, "HSE06+rVV10": 2.0, "rev-vdW-DF2": 2.0, "RPBE": 2.0}, "work_function_of_the_upper_face_eV": 3.79}, "deepest_minimum": {"height_A": 0.01, "nearest_neighbours_A": {"N": [1.93, 1.93], "O": [1.97, 1.97]}, "guest_hirshfeld_moment_muB": 0.0, "guest_bader_charge_e": 0.7, "largest_move_of_a_sheet_atom_A": 0.11, "cell_moment_muB": {"r²SCAN+rVV10": 0.0, "HSE06+rVV10": 0.0, "rev-vdW-DF2": 0.0, "RPBE": 0.0}, "work_function_of_the_upper_face_eV": 3.76}, "top_of_the_path": {"height_A": 0.85, "nearest_neighbours_A": {"N": [2.04, 2.04], "O": [2.14, 2.14]}, "guest_hirshfeld_moment_muB": 1.41, "guest_bader_charge_e": 0.73, "largest_move_of_a_sheet_atom_A": 0.32, "cell_moment_muB": {"r²SCAN+rVV10": 1.86, "HSE06+rVV10": 0.0, "rev-vdW-DF2": 0.0, "RPBE": 0.0}, "about_the_moments": "On the finer k-mesh r²SCAN+rVV10 gives the cell 1.34 μB, so these moments, and the splitting of any levels, come partly from the coarser one.", "work_function_of_the_upper_face_eV": 3.84, "energy_of_bending_the_sheet_alone_eV": 0.52}, "path": {"about": "From above to below, in r²SCAN+rVV10, without the finer mesh. Energies count from the landing from above, and the images' include the smearing's entropy.", "steps": [{"minimum_eV": 0.0, "height_A": 1.13, "nearest_neighbours_A": {"N": [2.12, 2.12], "O": [2.27, 2.31]}}, {"hop": "climbed", "top_eV": 0.06, "images_height_A": [1.13, 0.85, 0.17, 0.03, -0.09, -0.7, -1.13], "images_eV": [0.0, 0.05, -1.51, -1.55, -1.54, -0.57, 0.0], "images_cell_moment_muB": [2.0, 1.9, 0.0, 0.0, 0.0, 0.0, 2.0], "its_dips_relaxed": [{"minimum_eV": -1.56, "height_A": 0.02, "nearest_neighbours_A": {"N": [1.93, 1.93], "O": [1.97, 1.97]}}]}, {"minimum_eV": 0.0, "height_A": -1.13, "nearest_neighbours_A": {"N": [2.12, 2.12], "O": [2.27, 2.31]}}], "crosses_this_far_from_the_axis_A": 0.0}, "structures": {"about": "Cartesian positions in Å, from r²SCAN+rVV10, of the guest and of 24 of the sheet's atoms about its way.", "cell": [[14.728, 0.0, 0.0], [-7.364, 12.755, 0.0], [0.0, 0.0, 14.0]], "empty": ["C -1.78 2.49 0.00", "O -0.57 1.84 0.00", "C -1.82 3.90 0.00", "C 1.82 -3.90 0.00", "O 0.57 -1.84 0.00", "C 1.78 -2.49 0.00", "N 1.84 0.41 0.00", "C 2.99 -0.27 0.00", "C 0.62 2.51 0.00", "C 1.84 1.75 0.00", "C 0.63 3.90 0.00", "C 2.97 -1.73 0.00", "C 4.28 0.38 0.00", "C 3.06 2.50 0.00", "C 4.29 1.79 0.00", "C -4.28 -0.38 0.00", "C -4.29 -1.79 0.00", "C -3.06 -2.50 0.00", "C -2.99 0.27 0.00", "N -1.84 -0.41 0.00", "C -2.97 1.73 0.00", "C -0.63 -3.90 0.00", "C -1.84 -1.75 0.00", "C -0.62 -2.51 0.00"], "landing_from_above": ["Rh 0.01 0.00 1.20", "C -1.80 2.52 0.04", "O -0.58 1.89 0.00", "C -1.82 3.92 0.01", "C 1.82 -3.92 0.03", "O 0.58 -1.89 0.06", "C 1.80 -2.52 0.07", "N 1.83 0.44 0.21", "C 2.99 -0.28 0.13", "C 0.64 2.55 -0.03", "C 1.84 1.80 0.04", "C 0.63 3.94 -0.08", "C 2.97 -1.74 0.10", "C 4.26 0.37 0.05", "C 3.07 2.51 -0.04", "C 4.29 1.79 0.00", "C -4.26 -0.37 0.05", "C -4.29 -1.79 0.01", "C -3.07 -2.51 -0.02", "C -2.98 0.28 0.13", "N -1.83 -0.44 0.22", "C -2.97 1.74 0.09", "C -0.63 -3.94 -0.05", "C -1.84 -1.80 0.06", "C -0.64 -2.55 0.01"], "deepest_minimum": ["Rh 0.00 0.00 0.02", "C -1.79 2.51 0.01", "O -0.53 1.90 0.01", "C -1.81 3.91 0.00", "C 1.81 -3.91 0.01", "O 0.53 -1.90 0.02", "C 1.79 -2.51 0.01", "N 1.87 0.48 0.01", "C 3.00 -0.27 0.01", "C 0.68 2.59 0.00", "C 1.88 1.84 0.00", "C 0.64 3.96 -0.01", "C 2.96 -1.72 0.01", "C 4.28 0.39 0.00", "C 3.10 2.54 -0.01", "C 4.31 1.80 -0.01", "C -4.28 -0.39 0.01", "C -4.31 -1.80 0.00", "C -3.10 -2.54 0.01", "C -3.00 0.27 0.01", "N -1.87 -0.48 0.02", "C -2.96 1.72 0.01", "C -0.64 -3.96 0.01", "C -1.88 -1.84 0.01", "C -0.68 -2.59 0.01"], "top_of_the_path": ["Rh 0.00 0.00 1.00", "C -1.80 2.53 0.14", "O -0.56 1.94 0.30", "C -1.82 3.93 0.05", "C 1.82 -3.93 0.05", "O 0.56 -1.94 0.30", "C 1.80 -2.53 0.14", "N 1.85 0.45 0.25", "C 2.99 -0.28 0.16", "C 0.65 2.58 0.07", "C 1.85 1.81 0.09", "C 0.63 3.95 -0.05", "C 2.97 -1.74 0.14", "C 4.26 0.37 0.07", "C 3.07 2.52 -0.04", "C 4.29 1.79 0.00", "C -4.26 -0.37 0.07", "C -4.29 -1.79 0.00", "C -3.07 -2.52 -0.04", "C -2.99 0.28 0.16", "N -1.85 -0.45 0.25", "C -2.97 1.74 0.14", "C -0.63 -3.95 -0.05", "C -1.85 -1.81 0.09", "C -0.65 -2.58 0.07"]}, "run_times": ["relaxation with r²SCAN+rVV10 in our DFT code (2 atoms): 4 s on 8 vCPUs (AMD EPYC).", "starting structures, relaxed by the learned potential PET-MAD-S 1.6 (70 atoms): 54 s on 4 vCPUs (AMD EPYC).", "r²SCAN+rVV10 relaxations in our DFT code, with searches for lower electronic states, 9 runs (70 to 71 atoms): 152 to 378 s each on 16 vCPUs (AMD EPYC).", "a search for resting places and paths, by the learned potential PET-MAD-S 1.6 (71 atoms): 147 s on 8 vCPUs (AMD EPYC).", "r²SCAN+rVV10 climbing elastic band in our DFT code, with a search for lower electronic states at its top, 4 runs (71 atoms): 1,422 to 3,416 s each on 16 vCPUs (AMD EPYC).", "single points in our DFT code, with searches for lower electronic states, by r²SCAN+rVV10, rev-vdW-DF2, RPBE, 5 runs (1 to 71 atoms): 46 to 685 s each on 16 vCPUs (AMD EPYC).", "HSE06+rVV10 single point in our DFT code, started from r²SCAN+rVV10's, with searches for lower electronic states, 5 runs (1 to 71 atoms): 14 to 66 s each on one H200.", "single points in our DFT code, with searches for lower electronic states, by r²SCAN+rVV10 (70 atoms): 92 s on 16 vCPUs (AMD EPYC).", "r²SCAN+rVV10 relaxation of the solid metal in our DFT code (1 atoms): 12 s on 8 vCPUs (AMD EPYC)."]}